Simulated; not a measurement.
{"formula": "KPbCoCl5", "space_group": "C2/c", "property": "magnetic ground state among collinear orders", "method": {"name": "r²SCAN+U+rVV10 (U = 2.3 eV on Co)", "program": "dft", "known_error": "On oxides and halides with a U in our tests, it told rightly whether a magnet has a net moment or is an antiferromagnet in 158 of 184, missed measured ordered moments by 0.3 μB on average, and gave an order to 10 of 11 that really have none. Its competing phases and elements may have used any of our builds. Put on one zero, their energies agreed within 0.13 meV per atom in nine of ten, but about one magnetic run in fifty ended in another state."}, "notes": ["The moments are spins alone, and a site's is that within a sphere whose radius is about 0.4 of its atom's shortest bond.", "A label such as Cl2 counts that element's sites, in the structure's order.", "The values with spin–orbit coupling rest on a further run, with no atom moved and the spins started along c. All the others leave it out.", "In our tests on five chlorides and bromides, the gap in r²SCAN with a U was up to 1.5 eV too narrow.", "With spin–orbit coupling a gap in r²SCAN+U+rVV10 is usually too narrow, so it needn't be nearer the real one than the gap without."], "caution": "Some of these results are doubtful; see the notes after them.", "values": {"magnetic_order": "antiferromagnetic", "kind_of_order_is_decided_in_this_method": true, "net_moment_μB_per_formula_unit": 0.0, "site_moments_μB": {"Co": [2.59, -2.59], "Cl2": [0.04, -0.04], "Cl3": [0.04, -0.04]}, "with_spin_orbit": {"sizes_of_spin_moments_μB": {"Co": 2.59}}, "without_it_on_the_same_k_points": {"sizes_of_spin_moments_μB": {"Co": 2.59}}, "list_of_orders": [{"order": "spins opposed in half of the Co–Co pairs at 5.40 Å and none at 6.58 Å", "energy_meV_per_magnetic_atom": -0.6}, {"order": "the ground state's order (spins opposed in all of the Co–Co pairs at 5.40 Å and all at 6.58 Å)", "energy_meV_per_magnetic_atom": -0.6}, {"order": "spins opposed in none of the Co–Co pairs at 5.40 Å and all at 6.58 Å", "energy_meV_per_magnetic_atom": -0.5}, {"order": "spins opposed in all of the Co–Co pairs at 5.40 Å and half at 6.58 Å", "energy_meV_per_magnetic_atom": -0.4}, {"order": "parallel spins", "energy_meV_per_magnetic_atom": 0}]}, "structure": {"cell": {"a": 8.876, "b": 12.108, "c": 9.693, "beta": 112.74}, "sites": [["K", "4e", 0, 0.3602, 0.25], ["Pb", "4a", 0, 0, 0], ["Co", "4e", 0, 0.684, 0.25], ["Cl", "4e", 0, 0.1113, 0.25], ["Cl", "8f", 0.1351, 0.2093, 0.6421], ["Cl", "8f", 0.1639, 0.4272, 0.9408]], "relaxed_in": "r²SCAN+U+rVV10 (U = 2.3 eV on Co)", "starting_structure": "a calculated one from the Alexandria database"}, "ground_state": {"method": "r²SCAN+U+rVV10", "program": "dft", "energy_above_hull_meV_per_atom": 69}, "notes_on_the_results": {"notes": ["By their coarse meshes of k-points, the list's energies can be several meV off.", "The lowest orders that were compared lie within 1 meV per magnetic atom of each other, so in this method the crystal would order only below about 10 K, if at all, unless other pairs of spins couple more strongly.", "Spins are opposed in all of the Co–Co pairs at 5.40 Å and in all at 6.58 Å. The spins form alternating (001) layers, 4.5 Å apart.", "This is the lowest state found from ten collinear starts. The list's distances and energies, per Co, are from rougher runs with fewer k-points, on the structure relaxed from parallel spins. With the full k-points, and relaxed only where that promised a gain, this state lies 0.6 meV per Co below parallel spins. Relaxing this order promised next to no gain, so its structure is the one to which the parallel start relaxed. The list leaves out further states, from −0.4 up.", "The electrons with a U may settle in several states, and this is the lowest that a search found in this cell."]}}